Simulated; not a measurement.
{"formula": "BaAuSb3", "space_group": "P2_1/m", "property": "optical response and colour of a metal", "method": {"name": "r²SCAN+rVV10", "program": "dft", "known_error": "In our tests on 21 metals, its reflectance near 633 nm missed the measured one by 4 percentage points in the median, but by 19 to 28 in copper, TiN and AuAl₂, and in an earlier test by 38 in VN."}, "notes": ["The spectrum is that of independent particles, without local fields or spin–orbit coupling. The free electrons' damping isn't calculated, but taken as 0.1 eV. The transitions between bands are smeared by 0.1 eV, and their lifetimes, which would smooth peaks and dips, are left out.", "A reflectance is a flat surface's at normal incidence, and the colour is that of its mirror reflection in daylight. They and ε are means over polarisations. The film is free-standing and has that mean ε, and the sunlight is AM1.5G. The sphere is far smaller than the wavelength, and a value for a range is a mean over photon energy.", "r²SCAN+rVV10 puts the filled d bands of Au too high, so any transitions from them begin too low, in a true metal by some tenths of an eV.", "The lowest plasmon is taken as the first energy at which ε₁ rises through zero with an ε₂ under 2, or under 5 if that zero is sharp. The strongest peak of energy loss can lie far higher. Over 8 eV ε₁ often grazes zero, so the plasmon can be many eV wide, and another zero could have counted. Its energy hasn't been tested against measurement."], "values": {"unscreened_plasma_energy_of_free_electrons_eV": 4.44, "least_unscreened_plasma_energy_over_polarisations_eV": 1.5, "polarisation_of_plasmon_and_onset": "in the direction in which the crystal conducts best", "lowest_plasmon_eV": 11.77, "interband_onset_eV": null, "reflectance_percent": {"450 nm": 54, "550 nm": 53, "633 nm": 55, "650 nm": 56}, "permittivity_at_633_nm": {"ε1": -0.63, "ε2": 16}, "interband_ε2": {"0.5 eV": 36, "0.75 eV": 20, "1 eV": 18, "1.25 eV": 22, "1.5 eV": 25, "2 eV": 16, "3 eV": 15, "5 eV": 6.7}, "plasmonic_quality_−ε1/ε2_at_633_nm": 0.04, "colour_CIELAB": {"L*": 78, "a*": 1, "b*": -1, "C*": 1}, "sunlight_absorbed_by_an_opaque_piece_percent": 43, "daylight_through_a_10_nm_film_percent": 26, "width_of_hyperbolic_range_eV": 0.5, "absorption_of_a_small_sphere_in_water_um2_per_um3": {"400 to 700 nm": 13, "700 to 1350 nm": 4.0}, "mean_interband_ε2_from_800_to_2500_nm": 22}, "structure": {"cell": {"a": 6.339, "b": 7.24, "c": 6.51, "beta": 101.78}, "sites": [["Ba", "2e", 0.2063, 0.25, 0.2186], ["Au", "2e", 0.6634, 0.25, 0.9301], ["Sb", "2e", 0.9156, 0.25, 0.6322], ["Sb", "4f", 0.3046, 0.0091, 0.7499]], "relaxed_in": "r²SCAN+rVV10", "starting_structure": "a calculated one from the Alexandria database"}, "ground_state": {"method": "r²SCAN+rVV10", "program": "dft", "energy_above_hull_meV_per_atom": 88, "magnetic_order": "none"}, "notes_on_the_results": {"notes": ["The free electrons' plasma energy is 4.44 eV (6.4 along b, 4.0 at 51° from c and 1.5 at 39° from a). The plasmon is given for light polarised in the direction in which the crystal conducts best. With the transitions between bands, the lowest plasmon lies at 11.77 eV, where that polarisation's ε₁ rises through zero and ε₂, with the free electrons' part, is 0.94.", "Up to 8 eV, the mean ε₂ of the transitions between bands has a local peak of 25 at 1.5 eV. For light polarised in the direction in which the crystal conducts best, the ε₂ of the transitions between bands is already over 1 at 0.3 eV, the lowest energy that is looked at, so no onset is given. A clear window, in which it stays under 1 just above the plasmon, is looked for only where the plasmon lies under 5 eV.", "At 633 nm, by axis, ε is −13 + 25i at 49° from a, −5.3 + 15i along b and 16 + 8.9i at 37° from c. Depending on the polarisation, the reflectance runs from 40 to 68%, a contrast of 28 points.", "The absorption of a small sphere of it in water has no strong, clear peak between 0.5 and 5 eV, but rises to 87 μm² per μm³ by 5 eV. The sphere's plasmon needs ε₁ near −3.5 and a small ε₂.", "From 0.60 eV to 1.10 eV the crystal is hyperbolic: ε₁ is negative for one polarisation and positive for another, and in both larger in size than ε₂. The loss matters least at 0.80 eV, where ε is −52 + 26i along b and 12 + 6.2i at 33° from a. Its lower end is set by the positive ε₁, and just beyond it ε is 9.1 + 9.3i at 36° from a. Its upper end is set by the positive ε₁, and just beyond it ε is 17 + 18i along a."]}, "run_times": {"this_property": ["r²SCAN+rVV10 single point with independent-particle optics (10 atoms, 210 k-points, 105-point k-mesh for the optics, 166 bands, k·p interpolation between the k-points): 62 s on 16 vCPUs (AMD EPYC)."]}}